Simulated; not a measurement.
{"formula": "CsTl2UBr6", "space_group": "P2_1/c", "property": "magnetic ordering temperature, exchange couplings and magnons", "method": {"name": "r²SCAN+U (U = 1 eV on uranium) fit to collinear orders' energies, with a classical Monte Carlo", "program": "The DFT code and UppASD 6.0.2", "known_error": "Our tests had too few crystals with such spins to give its error."}, "notes": ["These values belong to the calculated collinear order, which may well not be the real one, and another order would have others.", "The couplings are from the energies of collinear orders, with the relaxed crystal held. 13 runs were made, in cells of up to 40 atoms. The k-meshes have 8 to 12 points.", "The remaining notes are on the crystal's structure and ground state.", "The ground state's moments on uranium are the spins alone, without the orbital moments that spin–orbit coupling brings. The real moments on uranium, and their order, may be quite different, or they may vanish.", "In our tests on UO₂, CeO₂ and CeF₃, the gap in r²SCAN+U was about 1 to 3 eV too narrow (against the measured gaps in Chen and Kaltsoyannis, J. Phys. Chem. C 126, 11426, 2022; Lukens et al., Chemical Science, 2023; and Itoh et al., Journal of Luminescence, 2009).", "With spin–orbit coupling a gap in r²SCAN+U is usually too narrow, so it needn't be nearer the real one than the gap without.", "r²SCAN+U can choose the wrong magnetic order, or give one to a crystal that really has none."], "caution": "The crystal's structure or ground state is in some doubt; see the notes after the results.", "values": {"curie_temperature_K": null}, "structure": {"cell": {"a": 7.853, "b": 9.182, "c": 13.383, "beta": 121.4}, "sites": [["Cs", "2a", 0, 0, 0], ["Tl", "4e", 0.1999, 0.0619, 0.7223], ["U", "2d", 0.5, 0, 0.5], ["Br", "4e", 0.1499, 0.1535, 0.4683], ["Br", "4e", 0.2346, 0.7495, 0.8836], ["Br", "4e", 0.4331, 0.1105, 0.2771]], "relaxed_in": "r²SCAN+U (U = 1 eV on uranium)", "starting_structure": "a calculated one from the Alexandria database"}, "ground_state": {"method": "r²SCAN+U", "program": "dft", "energy_above_hull_meV_per_atom": 30, "magnetic_order": "ferromagnetic", "kind_of_order_is_decided_in_this_method": false}, "notes_on_the_results": {"notes": ["Because of the f moments of U, none of the figures below is given as a value.", "They are fitted to E = −Σ J e·e over pairs of unit vectors, so a positive J favours parallel spins. There are 4 couplings, out to 9.2 Å, which take in those of longer bonds. Of the couplings, 2 are too small to tell from none, and taken as none. The fit misses the energies by 0.00 meV per spin, where those energies span 0.03 meV per spin. The spins are U 3.0 μB, by the orders' net moments. Spin–orbit coupling is left out, and the functional describes the f moments of U badly, so what follows may be far from the truth.", "No coupling reaches 0.01 meV, so its spins are as good as free, and there are no values.", "The remaining notes are on the crystal's structure and ground state.", "The magnetic order is undecided, since the lowest states are too close to rank with confidence. The spins lie 7.9 Å or more apart and hardly couple, so they would be paramagnetic at all but the lowest temperatures."]}, "run_times": {"this_property": ["r²SCAN+U single point, 12 runs (spin-polarised): from 34 s (20 atoms, 12 k-points) to 2.5 min (40 atoms, 8 k-points) on 16 vCPUs (Intel Xeon), summing to 19 min.", "r²SCAN+U single point (20 atoms, 12 k-points, spin-polarised): 97 s on 4 vCPUs (Intel Xeon).", "Together these used 5.2 vCPU-hours."]}}